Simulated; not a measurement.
{"formula": "Y2Mg6Zr", "space_group": "P6/mmm", "property": "relaxed structure and formation energy", "method": {"name": "r²SCAN", "program": "dft", "known_error": "On alloys and other crystals with few anions or none in our tests, it missed measured formation enthalpies by 0.05 eV per atom and volumes by 1.5% on average. Its competing phases and elements may have used any of our builds. Put on one zero, their energies agreed within 0.13 meV per atom in nine of ten, but about one magnetic run in fifty ended in another state."}, "notes": ["A learned potential took the relaxation's first steps, and DFT finished it. No distortion of lower symmetry was looked for, except any that an order of spins or orbitals brings, so the crystal may be unstable against one.", "The hull is built from a list of measured and predicted phases of these elements, in the same method. Most of those were relaxed by a learned potential and then loosely by DFT, which in a few left the potential's cell as it was.", "In our tests the cohesive energies of 22 transition metals missed by 0.4 eV per atom on average, and a compound carries its elements' errors in proportion.", "The states at the Fermi level are averaged over about 0.1 eV.", "The formation energy is relative to hcp Y (ferromagnetic in r²SCAN, unlike the real metal; the moments lower that metal by about 40 meV per Y atom), hcp Mg and ω-Zr (lower in r²SCAN than its usual form).", "Our list of phases has no other structure of this formula, so none was compared."], "caution": "Some of these results are doubtful; see the notes after them.", "values": {"formation_energy_eV_per_atom": -0.005, "energy_above_hull_meV_per_atom": 81, "cohesive_energy_eV_per_atom": 2.69, "band_gap_eV": 0.0, "states_at_fermi_level_per_eV_per_atom": 0.73, "unenhanced_sommerfeld_coefficient_mJ_per_K2_per_mol_of_atoms": 1.73, "density_g_per_cm3": 3.08, "volume_Å3_per_atom": 24.84, "magnetic_order": "ferromagnetic", "kind_of_order_is_decided_in_this_method": true, "net_moment_μB_per_formula_unit": 0.44, "dimensions_of_bonding": 3, "is_polar": false, "nearest_neighbours_Å": {"Mg–Mg": 2.89, "Y–Y": 3.28, "Zr–Zr": 3.28}, "neighbours": {"Y": "2 Y at 3.28 Å and 12 Mg at 3.41 Å", "Mg": "5 Mg (2 at 2.89, 1 at 3.10 and 2 at 3.28 Å), 2 Zr at 3.32 Å and 4 Y at 3.41 Å", "Zr": "2 Zr at 3.28 Å and 12 Mg at 3.32 Å"}, "lowest_mixture_of_other_formulas": [{"formula": "YMg3", "space_group": "Fm-3m", "share_of_atoms": 0.889, "formation_energy_eV_per_atom": -0.097, "structure_is_from": "the Materials Project"}, {"formula": "Zr", "share_of_atoms": 0.111}], "energy_above_that_mixture_meV_per_atom": 81}, "structure": {"cell": {"a": 8.877, "c": 3.276}, "sites": [["Y", "2c", "1/3", "2/3", 0], ["Mg", "6k", 0.3253, 0, 0.5], ["Zr", "1a", 0, 0, 0]], "relaxed_in": "r²SCAN", "before_relaxation": {"source": "a calculated one from the Alexandria database", "space_group": "P6/mmm", "cell": {"a": 8.905, "c": 3.249}, "sites": [["Y", "2c", "1/3", "2/3", 0], ["Mg", "6k", 0.3255, 0, 0.5], ["Zr", "1a", 0, 0, 0]]}}, "notes_on_the_results": {"notes": ["DFT often gives a metal weak moments that the real one lacks, so this one's may not be real."]}, "run_times": {"relaxation_and_ground_state": ["The learned potential PET-MAD, first guess at the structure, which DFT may not use (9 atoms): 14 s on 4 vCPUs (AMD EPYC).", "r²SCAN single point, 5 runs (9 atoms): from 8 s (176 k-points, light settings) to 31 s (540 k-points, spin-polarised) on 4 vCPUs (AMD EPYC), summing to 91 s.", "r²SCAN single point, 4 runs (spin-polarised): from 15 s (18 atoms, 88 k-points, light settings) to 43 s (36 atoms, 48 k-points, light settings) on 16 vCPUs (AMD EPYC), summing to 2.0 min.", "r²SCAN relaxation, 2 runs (spin-polarised, 4 steps): 11 s (9 atoms, 275 k-points) and 57 s (18 atoms, 270 k-points) on 16 vCPUs (AMD EPYC).", "r²SCAN single point (18 atoms, 96 k-points, spin-polarised, light settings): 48 s on 16 vCPUs (AMD EPYC).", "r²SCAN single point (18 atoms, 96 k-points, spin-polarised, light settings): 1.7 min on 4 vCPUs (AMD EPYC).", "r²SCAN single point with band energies (9 atoms, 540 k-points, bands at 118 k-points, spin-polarised): 23 s on 16 vCPUs (AMD EPYC).", "Together these used 83 vCPU-minutes."]}}